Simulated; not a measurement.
{"material": "RuAl(110) on LiF(001) (rock salt structure)", "family": "metal films on oxides and halides", "design": {"metal": "RuAl(110)", "substrate": "LiF(001)"}, "interface": "RuAl(110) on LiF(001) (rock salt structure)", "metal_structure": "caesium chloride", "model": "A clean film on a clean face, at 0 K. It is strained to a common cell with at least six of its atoms to a layer, and never to a smaller one or a multiple of that, even where the two lattices match, so it usually meets the face at many different sites. The work of adhesion is the work to part them, or twice the metal's surface energy if that is less. The contact angle follows from it by the Young–Dupré equation.", "method": "r²SCAN+rVV10 with PAW at 450 eV, in the DFT code. The learned potential PET-MAD searched for the face's reconstruction and the film's placing, and DFT relaxed the lowest that it found, with the ceramic's lower half held and the film's outer layers rigid. There is no dipole correction. Each material's crystal and surface energy, and an insulator's band edges, were calculated once beforehand, and aren't among this design's timed runs.", "check_against_measurements": {"summary": "The work of adhesion was compared with published wetting, mostly read at second hand (Harding 1970, Ogino 1973, Li 1992, Gladkikh 2015, and others). Nearly all is of liquid drops, whose works were divided by 0.78, the median ratio of the liquids' measured tensions to the calculated surface energies. On 46 pairs, changes were 0.73 J/m² off, against 0.84 for predicting none, but changes of substrate alone were no better than predicting none, and Fe, Co and Ni on silica came out about 1 J/m² too low. So the least change is supported only for a change of metal. A single contact angle, fitted to all pairs, does better, at 0.60. Pairs that reacted in the laboratory were left out, though some are allowed here, such as Ti on MgO. The angle was not scored, and the height and the barrier are unchecked. Three pairs that were found later, on Y₂O₃ and BaTiO₃, were missed by 0.4 to 0.6 J/m², and leave those figures nearly as they are. Only 16 of the listed crystals were compared, so the rest are unchecked, as are films of Sb, Bi and compounds.", "properties": {"work of adhesion": {"bar": "missed, with an error in a change of 0.73 J/m² where at most 0.45 was allowed, and 73% of signs right where 80% were needed", "least_change_taken_as_resolved": "0.8 J/m²"}}, "failed": {"a work of adhesion's change between two substrates": "an error in a change of 0.68 J/m², against a bar of 0.45 and 0.60 for predicting no change"}}, "known_limit": "The work to part is the strained film's, while the metal's surface energy is the unstrained one. The contact angle, the cap on the work of adhesion and any interface energy therefore mix the two, and may be biased where the strain changes the film's area by over 5%, as it does in this cell. The size of that bias wasn't calculated.", "warnings": ["The film is perfectly ordered, and none of its elements is let gather at a face. Its contact angle is only formal."], "work_of_adhesion_J_per_m2": 0.35, "work_to_part_J_per_m2": 0.35, "work_to_part_before_sides_relax_J_per_m2": 0.44, "work_to_part_by_PET_MAD_J_per_m2": 0.24, "given_back_as_sides_relax_J_per_m2": {"film": 0.04, "ceramic": 0.05}, "contact_angle_degrees": 150, "metal_surface_energy_J_per_m2": 2.7, "ceramic_surface_energy_mean_of_both_faces_J_per_m2": 0.54, "first_layer_above_highest_ceramic_atom_angstrom": 2.73, "first_layer_to_nearest_ceramic_atom": {"Al–F": {"least_angstrom": 3.1, "mean_angstrom": 3.25, "film_atoms": 6, "film_atoms_near_the_least": 6, "near_means_within_angstrom": 0.35}, "Al–Li": {"least_angstrom": 3.12, "mean_angstrom": 3.25, "film_atoms": 6, "film_atoms_near_the_least": 6, "near_means_within_angstrom": 0.35}, "Ru–F": {"least_angstrom": 2.59, "mean_angstrom": 3.11, "film_atoms": 6, "film_atoms_near_the_least": 2, "near_means_within_angstrom": 0.35}, "Ru–Li": {"least_angstrom": 3.09, "mean_angstrom": 3.19, "film_atoms": 6, "film_atoms_near_the_least": 6, "near_means_within_angstrom": 0.35}}, "in_the_top_angstrom_of_a_cell_of_the_bare_face": "1 F and 1 Li", "area_angstrom2": 71.0, "film_principal_strains": [0.001, -0.0563], "angle_as_laid_between_film_shortest_in_plane_bond_and_face_shortest_repeat_degrees": 16.7, "k_mesh": [3, 3, 1], "electron_barrier_with_HSE06_edges_eV": 6.34, "ceramic_HSE06_gap_on_its_mesh_eV": 11.8, "barrier_range_over_the_middle_atoms_eV": 0.11, "barrier_definition": "The bulk's HSE06 conduction edge, lined up on the electrostatic potential at the slab's middle atoms, less the slab's r²SCAN+rVV10 Fermi level. The range is the span of those atoms' line-ups. That span is between single sites of a thin, relaxed slab, and isn't the mean's error. In 173 test designs the innermost atoms alone moved the mean by at most about 0.25 eV.", "bulk_HSE06_and_r2SCAN_edges_seconds_on_16_CPUs": 9, "crystals": ["RuAl is indexed in Pm-3m, with a = 2.977 Å, as DFT relaxed it. It started from the Crystallography Open Database's entry 1527371, which PET-MAD relaxed first."], "structure_relaxed_by_PET_MAD": {"cell_angstrom": [[-8.428, 0.0, 0.0], [-2.81, -8.428, 0.0], [0.0, 0.0, 28.288]], "elements": ["F", "F", "F", "F", "F", "F", "F", "F", "F", "Li", "Li", "Li", "Li", "Li", "Li", "Li", "Li", "Li", "F", "F", "F", "F", "F", "F", "F", "F", "F", "Li", "Li", "Li", "Li", "Li", "Li", "Li", "Li", "Li", "F", "F", "F", "F", "F", "F", "F", "F", "F", "Li", "Li", "Li", "Li", "Li", "Li", "Li", "Li", "Li", "F", "F", "F", "F", "F", "F", "F", "F", "F", "Li", "Li", "Li", "Li", "Li", "Li", "Li", "Li", "Li", "F", "F", "F", "F", "F", "F", "F", "F", "F", "Li", "Li", "Li", "Li", "Li", "Li", "Li", "Li", "Li", "Al", "Al", "Al", "Al", "Al", "Al", "Ru", "Ru", "Ru", "Ru", "Ru", "Ru", "Al", "Al", "Al", "Al", "Al", "Al", "Ru", "Ru", "Ru", "Ru", "Ru", "Ru", "Al", "Al", "Al", "Al", "Al", "Al", "Ru", "Ru", "Ru", "Ru", "Ru", "Ru", "Al", "Al", "Al", "Al", "Al", "Al", "Ru", "Ru", "Ru", "Ru", "Ru", "Ru"], "positions_angstrom": [[-7.024, -4.212, 5.5], [-7.024, -1.403, 5.5], [-4.215, -4.212, 5.5], [-4.215, -1.403, 5.5], [-7.024, -7.022, 5.5], [-1.405, -4.212, 5.5], [-1.405, -1.403, 5.5], [-4.215, -7.022, 5.5], [-9.834, -7.022, 5.5], [-8.428, -5.616, 5.559], [-8.428, -2.807, 5.559], [-5.619, -5.616, 5.559], [-5.619, -2.807, 5.559], [-8.428, -8.426, 5.559], [-2.809, -5.616, 5.559], [-2.809, -2.807, 5.559], [-5.619, -8.426, 5.559], [-2.809, -8.426, 5.559], [-8.428, -5.617, 7.512], [-8.428, -2.808, 7.512], [-5.619, -5.617, 7.512], [-5.619, -2.808, 7.512], [-8.428, -8.426, 7.512], [-2.809, -5.617, 7.512], [-2.809, -2.808, 7.512], [-5.619, -8.426, 7.512], [-2.809, -8.426, 7.512], [-7.023, -4.212, 7.5], [-7.023, -1.403, 7.5], [-4.214, -4.212, 7.5], [-4.214, -1.403, 7.5], [-7.023, -7.022, 7.5], [-1.404, -4.212, 7.5], [-1.404, -1.403, 7.5], [-4.214, -7.022, 7.5], [-9.833, -7.022, 7.5], [-7.024, -4.214, 9.497], [-7.024, -1.405, 9.497], [-4.214, -4.214, 9.497], [-4.214, -1.405, 9.497], [-7.024, -7.024, 9.497], [-1.405, -4.214, 9.497], [-1.405, -1.405, 9.497], [-4.214, -7.024, 9.497], [-9.833, -7.024, 9.497], [-8.428, -5.619, 9.497], [-8.428, -2.81, 9.497], [-5.619, -5.619, 9.497], [-5.619, -2.81, 9.497], [-5.619, 0.0, 9.497], [-2.81, -5.619, 9.497], [-2.81, -2.81, 9.497], [-2.81, 0.0, 9.497], [0.0, 0.0, 9.497], [-8.427, -5.611, 11.509], [-8.46, -2.778, 11.549], [-5.584, -5.644, 11.542], [-5.626, -2.816, 11.513], [-5.623, -0.004, 11.506], [-2.822, -5.632, 11.554], [-2.79, -2.781, 11.549], [-2.76, 0.002, 11.58], [-0.043, 0.003, 11.586], [-7.026, -4.218, 11.479], [-7.034, -1.411, 11.488], [-4.21, -4.209, 11.498], [-4.223, -1.41, 11.488], [-7.017, -7.023, 11.487], [-1.413, -4.211, 11.496], [-1.412, -1.4, 11.406], [-4.204, -7.014, 11.407], [-9.83, -7.014, 11.494], [-7.031, -4.24, 13.488], [-7.055, -1.428, 13.531], [-4.212, -4.196, 13.537], [-4.248, -1.407, 13.511], [-6.988, -7.032, 13.496], [-9.843, -4.182, 13.549], [-1.482, -1.349, 13.908], [-4.123, -6.957, 13.906], [-9.792, -7.023, 13.505], [-8.412, -5.64, 13.443], [-8.412, -2.844, 13.487], [-5.623, -5.601, 13.484], [-5.63, -2.822, 13.456], [-5.626, -0.019, 13.423], [-2.777, -5.578, 13.543], [-2.837, -2.792, 13.521], [-2.865, -0.005, 13.539], [0.041, 0.025, 13.538], [-14.508, -7.526, 16.49], [-10.76, -8.914, 16.512], [-15.422, -10.317, 16.437], [-11.693, -11.736, 16.513], [-16.377, -13.135, 16.478], [-9.843, -6.127, 16.466], [-7.49, -5.401, 16.423], [-12.186, -6.837, 16.233], [-8.418, -8.213, 16.444], [-13.079, -9.641, 16.248], [-9.343, -11.013, 16.424], [-14.034, -12.446, 16.353], [-7.954, -6.813, 18.548], [-12.637, -8.22, 18.466], [-8.884, -9.627, 18.548], [-13.571, -11.021, 18.485], [-9.824, -12.434, 18.543], [-11.704, -5.422, 18.484], [-14.032, -6.119, 18.558], [-10.307, -7.51, 18.561], [-14.962, -8.931, 18.552], [-11.238, -10.319, 18.569], [-15.902, -11.736, 18.55], [-12.177, -13.136, 18.563], [-14.507, -7.52, 20.683], [-10.761, -8.924, 20.683], [-15.444, -10.329, 20.683], [-11.698, -11.734, 20.683], [-16.38, -13.138, 20.683], [-9.825, -6.115, 20.683], [-7.483, -5.412, 20.683], [-12.166, -6.817, 20.683], [-8.42, -8.222, 20.683], [-13.102, -9.627, 20.683], [-9.356, -11.031, 20.683], [-14.039, -12.436, 20.683], [-7.952, -6.817, 22.788], [-12.634, -8.222, 22.788], [-8.888, -9.627, 22.788], [-13.571, -11.031, 22.788], [-9.825, -12.436, 22.788], [-11.698, -5.412, 22.788], [-14.039, -6.115, 22.788], [-10.293, -7.52, 22.788], [-14.975, -8.924, 22.788], [-11.229, -10.329, 22.788], [-15.912, -11.734, 22.788], [-12.166, -13.138, 22.788]]}, "structure_relaxed_by_DFT": {"cell_angstrom": [[-8.428, 0.0, 0.0], [-2.81, -8.428, 0.0], [0.0, 0.0, 28.288]], "elements": ["F", "F", "F", "F", "F", "F", "F", "F", "F", "Li", "Li", "Li", "Li", "Li", "Li", "Li", "Li", "Li", "F", "F", "F", "F", "F", "F", "F", "F", "F", "Li", "Li", "Li", "Li", "Li", "Li", "Li", "Li", "Li", "F", "F", "F", "F", "F", "F", "F", "F", "F", "Li", "Li", "Li", "Li", "Li", "Li", "Li", "Li", "Li", "F", "F", "F", "F", "F", "F", "F", "F", "F", "Li", "Li", "Li", "Li", "Li", "Li", "Li", "Li", "Li", "F", "F", "F", "F", "F", "F", "F", "F", "F", "Li", "Li", "Li", "Li", "Li", "Li", "Li", "Li", "Li", "Al", "Al", "Al", "Al", "Al", "Al", "Ru", "Ru", "Ru", "Ru", "Ru", "Ru", "Al", "Al", "Al", "Al", "Al", "Al", "Ru", "Ru", "Ru", "Ru", "Ru", "Ru", "Al", "Al", "Al", "Al", "Al", "Al", "Ru", "Ru", "Ru", "Ru", "Ru", "Ru", "Al", "Al", "Al", "Al", "Al", "Al", "Ru", "Ru", "Ru", "Ru", "Ru", "Ru"], "positions_angstrom": [[-7.024, -4.212, 5.5], [-7.024, -1.403, 5.5], [-4.215, -4.212, 5.5], [-4.215, -1.403, 5.5], [-7.024, -7.022, 5.5], [-1.405, -4.212, 5.5], [-1.405, -1.403, 5.5], [-4.215, -7.022, 5.5], [-9.834, -7.022, 5.5], [-8.428, -5.616, 5.559], [-8.428, -2.807, 5.559], [-5.619, -5.616, 5.559], [-5.619, -2.807, 5.559], [-8.428, -8.426, 5.559], [-2.809, -5.616, 5.559], [-2.809, -2.807, 5.559], [-5.619, -8.426, 5.559], [-2.809, -8.426, 5.559], [-8.428, -5.617, 7.512], [-8.428, -2.808, 7.512], [-5.619, -5.617, 7.512], [-5.619, -2.808, 7.512], [-8.428, -8.426, 7.512], [-2.809, -5.617, 7.512], [-2.809, -2.808, 7.512], [-5.619, -8.426, 7.512], [-2.809, -8.426, 7.512], [-7.023, -4.212, 7.5], [-7.023, -1.403, 7.5], [-4.214, -4.212, 7.5], [-4.214, -1.403, 7.5], [-7.023, -7.022, 7.5], [-1.404, -4.212, 7.5], [-1.404, -1.403, 7.5], [-4.214, -7.022, 7.5], [-9.833, -7.022, 7.5], [-7.024, -4.214, 9.497], [-7.024, -1.405, 9.497], [-4.214, -4.214, 9.497], [-4.214, -1.405, 9.497], [-7.024, -7.024, 9.497], [-1.405, -4.214, 9.497], [-1.405, -1.405, 9.497], [-4.214, -7.024, 9.497], [-9.833, -7.024, 9.497], [-8.428, -5.619, 9.497], [-8.428, -2.81, 9.497], [-5.619, -5.619, 9.497], [-5.619, -2.81, 9.497], [-5.619, 0.0, 9.497], [-2.81, -5.619, 9.497], [-2.81, -2.81, 9.497], [-2.81, 0.0, 9.497], [0.0, 0.0, 9.497], [-8.429, -5.612, 11.458], [-8.451, -2.786, 11.487], [-5.594, -5.635, 11.484], [-5.621, -2.812, 11.458], [-5.621, -0.002, 11.459], [-2.819, -5.625, 11.485], [-2.795, -2.788, 11.485], [-2.774, 0.008, 11.51], [-0.034, 0.004, 11.516], [-7.024, -4.216, 11.477], [-7.029, -1.406, 11.477], [-4.208, -4.208, 11.478], [-4.214, -1.404, 11.476], [-7.019, -7.02, 11.48], [-1.408, -4.209, 11.477], [-1.41, -1.399, 11.462], [-4.205, -7.012, 11.458], [-9.833, -7.018, 11.482], [-7.026, -4.226, 13.422], [-7.04, -1.422, 13.449], [-4.21, -4.197, 13.451], [-4.227, -1.4, 13.431], [-7.004, -7.02, 13.427], [-9.838, -4.194, 13.461], [-1.449, -1.366, 13.717], [-4.163, -6.976, 13.731], [-9.816, -7.021, 13.43], [-8.427, -5.631, 13.419], [-8.412, -2.825, 13.461], [-5.624, -5.599, 13.46], [-5.615, -2.81, 13.415], [-5.623, -0.009, 13.41], [-2.789, -5.579, 13.481], [-2.822, -2.798, 13.48], [-2.842, 0.01, 13.49], [0.02, 0.018, 13.502], [-14.506, -7.542, 16.529], [-10.765, -8.93, 16.546], [-15.436, -10.333, 16.486], [-11.697, -11.752, 16.538], [-16.381, -13.148, 16.513], [-9.839, -6.13, 16.504], [-7.488, -5.423, 16.47], [-12.177, -6.837, 16.288], [-8.422, -8.225, 16.497], [-13.094, -9.658, 16.298], [-9.354, -11.032, 16.469], [-14.042, -12.454, 16.455], [-7.954, -6.821, 18.62], [-12.638, -8.232, 18.526], [-8.888, -9.64, 18.619], [-13.571, -11.023, 18.572], [-9.826, -12.445, 18.611], [-11.705, -5.443, 18.572], [-14.036, -6.13, 18.599], [-10.303, -7.523, 18.603], [-14.971, -8.94, 18.597], [-11.237, -10.333, 18.608], [-15.903, -11.748, 18.599], [-12.18, -13.144, 18.608], [-14.509, -7.528, 20.719], [-10.763, -8.933, 20.719], [-15.446, -10.338, 20.719], [-11.7, -11.742, 20.719], [-16.382, -13.147, 20.719], [-9.827, -6.123, 20.719], [-7.486, -5.421, 20.719], [-12.168, -6.826, 20.719], [-8.422, -8.23, 20.719], [-13.105, -9.635, 20.719], [-9.359, -11.04, 20.719], [-14.041, -12.445, 20.719], [-7.954, -6.826, 22.824], [-12.636, -8.23, 22.824], [-8.89, -9.635, 22.824], [-13.573, -11.04, 22.824], [-9.827, -12.445, 22.824], [-11.7, -5.421, 22.824], [-14.041, -6.123, 22.824], [-10.295, -7.528, 22.824], [-14.978, -8.933, 22.824], [-11.232, -10.338, 22.824], [-15.914, -11.742, 22.824], [-12.168, -13.147, 22.824]]}, "notes_on_the_results": {"warnings": ["The ceramic's top, from which the height is taken, is at its highest F, and 0.25 Å above the bare face's. Of the atoms in its outer 1 Å, 2 of 9 F have risen by 0.23 to 0.25 Å. The rest have kept their heights within 0.1 Å."]}, "run_times": ["search of a film's placings with PET-MAD (138 atoms): 125 s on 16 vCPUs (AMD EPYC).", "r²SCAN+rVV10 relaxation of a slab, 5 runs (48 to 138 atoms): 38 to 168 s each on 16 vCPUs (AMD EPYC, Intel Xeon).", "r²SCAN+rVV10 levels of a slab (138 atoms): 129 s on 16 vCPUs (Intel Xeon)."]}